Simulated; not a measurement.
{"formula": "Fe2Pd8As", "space_group": "C2/m", "property": "magnetocrystalline anisotropy and orbital moments", "method": {"name": "r²SCAN with spin–orbit coupling, in the projected form, by second variation, summed by tetrahedra", "program": "dft", "known_error": "On 20 ferromagnetic metals in our tests, given their measured structures and orders, it had the measured easy direction for 16 and the anisotropy constant within a factor of two for 10, but another order can reverse its sign. r²SCAN has no unique form for spins that can tilt. On 60 random magnets with small cells, in the DFT code but with smearing, older PAW data and coarser k-meshes, the spin–orbit part in its multicollinear form, which we trust less, differed from the projected form's by a median of 21%, and had the other sign for 6. In the projected form, second variation came within 10% of self-consistent runs for 56 of the 58 of those that had both."}, "notes": ["The anisotropy field is 2K/M, the magnetic hardness is √(K/μ₀M²), and the bound on the energy product is for a coercivity as large as that field.", "The anisotropy is for 0 K, and includes the dipolar energy. We haven't tested the orbital moments against measurements.", "An element's sites are numbered as they come in the structure.", "The remaining notes are on the crystal's structure and ground state.", "r²SCAN puts the magnetic metals Cr, Fe and Co too low in energy beside many of their compounds, so one that has been made can seem unstable, most of all where that element is among its competing phases.", "r²SCAN can give a metal moments that are too large, or that the real one lacks, and can choose the wrong order."], "values": {"anisotropy_constant_MJ_per_m3": 0.5, "anisotropy_energy_meV_per_magnetic_atom": 0.25, "easy_axis": "b", "hard_axis": "[4 0 −1]", "direction_is_clear_of_the_k_point_error": true, "anisotropy_field_T": 2.1, "magnetic_hardness_parameter": 1.32, "bound_on_the_energy_product_kJ_per_m3": 72, "spin_magnetisation_T": 0.6, "orbital_moments_μB": {"spins along b": {"Fe": 0.055, "Pd1": 0.017, "Pd2": 0.02, "Pd3": 0.035, "Pd4": 0.014, "As": -0.003}, "spins along [0.14 0 1]": {"Fe": 0.059, "Pd1": 0.025, "Pd2": 0.017, "Pd3": 0.027, "Pd4": 0.012, "As": -0.001}}}, "structure": {"cell": {"a": 13.809, "b": 4.082, "c": 5.888, "beta": 102.85}, "sites": [["Fe", "4i", 0.2836, 0, 0.3419], ["Pd", "4i", 0.097, 0, 0.4583], ["Pd", "4i", 0.1717, 0, 0.9278], ["Pd", "4i", 0.337, 0, 0.7718], ["Pd", "4i", 0.462, 0, 0.2459], ["As", "2a", 0, 0, 0]], "relaxed_in": "r²SCAN", "starting_structure": "a calculated one from the Alexandria database"}, "ground_state": {"method": "r²SCAN", "program": "dft", "energy_above_hull_meV_per_atom": 64, "magnetic_order": "ferromagnetic"}, "notes_on_the_results": {"notes": ["Spin–orbit coupling is added to the collinear state by second variation. In r²SCAN the spin moments within atomic spheres are Fe 3.50, Pd1 0.17, Pd2 0.19, Pd3 0.31, Pd4 0.11 μB. The magnetic atoms are taken to be those of Fe.", "The easiest direction is b. Spins along [0.14 0 1] cost 0.253 meV per magnetic atom more, and along [4 0 −1], the hardest, 0.357. The barrier between the first two is K = 0.50 MJ/m³, to within about 0.04 from the k-points and how they are summed.", "In meV per magnetic atom, the energy along [0.14 0 1] less that along b is made of +0.239 from spin–orbit coupling in second variation with smearing, −0.003 from removing the smearing and +0.017 from the dipolar fields between the atoms (without a sample's shape). Half the change in each element's spin–orbit energy is Fe +0.056, Pd +0.183, As −0.003. That splits what two elements cause together equally between them, and would add up to the first part if second order were exact.", "Orbital moments are means over a site's atoms, projected on orthogonalised (Löwdin) atomic orbitals, in second variation, and positive where parallel to the atom's spin.", "The dipolar part is summed over the spin density of the run without spin–orbit coupling. It leaves out each atom's field on itself, taking an atom to be all the points that lie nearest to it.", "In its projected form, r²SCAN sees the spin density only along the direction that is being tested, so a tilt of the spins away from that direction has no exchange field.", "The finest k-mesh has 2,304 points. The directions' energies are summed on it by tetrahedra, which have no smearing but converge more slowly with the k-mesh. The density, the spin and orbital moments and the elements' shares have a Gaussian smearing of 0.1 eV. The PAW data and the cutoff, of 561 eV, are the defaults of the DFT code."]}, "run_times": {"this_property": ["r²SCAN single point (11 atoms, 288 k-points, spin-polarised): 31 s on 8 vCPUs (Intel Xeon).", "NumPy and SciPy, dipolar sum over the spin density: 5 s on 8 vCPUs (Intel Xeon).", "r²SCAN single point with force-theorem magnetic anisotropy, continued from the converged state (11 atoms, 288 k-points, 2,304-point k-mesh for the non-self-consistent bands, spin-polarised): 5.8 min on 8 vCPUs (Intel Xeon).", "Together these used 51 vCPU-minutes."]}}